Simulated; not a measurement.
{"formula": "C5H10BrN3O", "space_group": "P-1", "property": "effective masses", "method": {"name": "r²SCAN+rVV10 without spin–orbit coupling or phonons, as the bare bands' conductivity masses, averaged over each edge's carriers at 300 K", "program": "The DFT code and BoltzTraP2 26.3.1"}, "notes": ["A carrier's mass is the harmonic mean over directions.", "The distance to the next band is the least at one k-point, among the states within 0.1 eV of the edge.", "Coordinates of k are in the reciprocal axes of the conventional cell.", "The remaining notes are on the crystal's structure and ground state.", "In a crystal of molecules, the gap in r²SCAN+rVV10 was typically 35 to 45% narrower than by G₀W₀ in our tests."], "caution": "Some of these results are doubtful; see the notes after them.", "structure": {"cell": {"a": 8.177, "b": 6.759, "c": 7.99, "alpha": 98.63, "beta": 109.53, "gamma": 104.78}, "sites": [["C", "2i", -0.0113, 0.2104, 0.308], ["C", "2i", -0.0179, 0.2698, 0.6589], ["C", "2i", 0.1819, 0.7917, 0.4948], ["C", "2i", 0.175, 0.8207, 0.6675], ["C", "2i", 0.152, 0.2747, 0.4631], ["H", "2i", 0.0067, 0.8182, 0.8269], ["H", "2i", 0.1221, 0.7054, 0.1452], ["H", "2i", 0.1161, 0.3642, 0.9385], ["H", "2i", 0.3098, 0.8171, 0.4758], ["H", "2i", 0.3021, 0.8706, 0.7876], ["H", "2i", 0.353, 1.0196, 0.1147], ["H", "2i", 0.2623, 0.3433, 0.7443], ["H", "2i", 0.414, 0.2308, 0.0658], ["H", "2i", 0.3286, 0.2721, 0.3345], ["H", "2i", 0.4277, 0.3348, 0.5745], ["O", "2i", 0.3333, 0.1561, 0.1183], ["N", "2i", -0.0073, 0.2941, 0.8321], ["N", "2i", 0.1422, 0.3018, 0.6323], ["N", "2i", 0.3187, 0.3166, 0.4581], ["Br", "2i", 0.4027, 0.6876, 0.1139]], "relaxed_in": "r²SCAN+rVV10", "starting_structure": "a measured one from the Crystallography Open Database"}, "values": {"electron_mass_mₑ": 2.5, "electron_masses_by_direction_mₑ": {"at 9° from the normal to the ac plane": 1.5, "at 8° from [101]": 2.0, "at 4° from [10−1]": 45}, "electron_density_of_states_mass_mₑ": 4.2, "effective_density_of_conduction_states_at_300_K_per_cm3": 2.2e+20, "conduction_bottom_at": "zone-boundary point k = (0.5, 0, 0)", "distance_to_the_next_conduction_band_eV": 0.85, "hole_mass_mₑ": 10, "hole_masses_by_direction_mₑ": {"at 3° from a": 6.6, "at 16° from the normal to the ac plane": 13, "at 20° from [01−1]": 17}, "hole_density_of_states_mass_mₑ": 10, "effective_density_of_valence_states_at_300_K_per_cm3": 8.4e+20, "valence_top_at": "near k = (0.31, −0.16, 0.26)", "distance_to_the_next_valence_band_eV": 0.01}, "ground_state": {"method": "r²SCAN+rVV10", "program": "dft", "energy_above_hull_meV_per_atom": 110, "magnetic_order": "none"}, "notes_on_the_results": {"notes": ["HSE06 puts the valence top at zone-boundary point k = (0.5, 0, 0), so the holes' masses may differ from these.", "The remaining notes are on the crystal's structure and ground state.", "The crystal's relaxation moved far from the starting structure.", "Its cell's a ends 15% longer than in the measured structure from which it began, which is beyond the usual error."], "on_the_method": {"known_error": "We have no test on crystals of molecules or on bands as narrow as its holes', whose masses depend strongly on the functional, and whose real carriers often hop as small polarons."}}, "run_times": {"this_property": ["r²SCAN+rVV10 single point with band energies, 6 runs (40 atoms, 36 k-points): from 10 s (bands at 2 k-points) to 23 s (bands at 76 k-points) on 16 vCPUs, summing to 99 s.", "BoltzTraP2, band interpolation and Boltzmann transport (40 atoms, 3 bands, 588 irreducible k-points): 5 s on 4 vCPUs (AMD EPYC).", "Together these used 27 vCPU-minutes."]}}